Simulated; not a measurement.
{"material": "amorphous Hf₆₇Zr₂₀Si₁₃ oxide", "nominal_atomic_percent": {"Hf": 22.33, "O": 66.67, "Si": 4.33, "Zr": 6.67}, "how_its_cells_were_made": "The learned potential PET-MAD-S 1.6 cooled 6 melts of about 100 atoms (starting temperature 4000 to 4500 K) at 88 to 99 K/ps, with its pressure corrected to DFT's, to 45% of their starting temperature, and then to 300 K in a few ps. VASP, in r²SCAN+rVV10 without spin, then relaxed each glass's atoms and volume at 0 K. Springs kept the hot anions from pairing. So fast a quench leaves more disorder than a real glass has, and the composition may really crystallise or unmix.", "cell": "Number 3 of 6. One cell's values scatter about the glass's.", "atoms_in_the_cell": {"Hf": 23, "O": 68, "Si": 4, "Zr": 7}, "structure": {"method": "A learned potential's quench, last relaxed in r²SCAN+rVV10 by our DFT code.", "cubic_cell_side_angstrom": 10.788, "positions_angstrom": {"Hf": [[2.71, 6.52, 5.16], [2.91, 5.5, 9.56], [1.29, 0.07, 0.95], [0.5, 8.65, 6.16], [2.51, 2.09, 3.16], [8.76, 3.81, 8.84], [8.39, 3.53, 5.61], [9.41, 2.24, 2.26], [4.43, 10.36, 0.64], [5.65, 5.28, 6.28], [6.15, 10.23, 8.47], [7.96, 5.23, 1.62], [2.69, 5.16, 1.9], [2.65, 2.89, 6.42], [8.99, 10.58, 10.04], [10.79, 4.94, 3.79], [5.14, 7.09, 2.13], [10.7, 5.44, 0.17], [1.44, 8.67, 9.29], [6.77, 1.83, 0.56], [5.47, 3.76, 3.52], [10.58, 7.99, 2.87], [4.95, 7.51, 8.22]], "O": [[4.6, 3.44, 6.66], [2.67, 8.67, 5.36], [4.03, 2.35, 4.47], [10.68, 4.22, 9.31], [10.57, 8.51, 8.09], [6.34, 7.68, 3.71], [6.64, 2.55, 4.68], [1.01, 6.72, 9.82], [3.52, 0.44, 5.96], [5.97, 0.64, 1.89], [0.72, 9.15, 1.72], [5.33, 9.04, 1.8], [4.61, 1.4, 10.3], [1.32, 6.87, 6.81], [9.82, 3.44, 7.08], [9.94, 4.16, 1.76], [3.91, 3.44, 2.18], [0.81, 6.12, 2.11], [1.57, 4.62, 5.47], [10.55, 0.03, 6.65], [5.09, 5.44, 8.47], [4.23, 6.76, 6.46], [9.22, 1.53, 8.71], [4.73, 9.31, 7.1], [1.45, 1.84, 5.0], [6.28, 10.4, 4.71], [4.39, 5.01, 4.66], [3.37, 6.73, 3.14], [8.61, 5.01, 10.55], [9.77, 3.04, 4.15], [4.92, 9.37, 9.74], [8.78, 8.46, 9.85], [8.27, 9.58, 1.11], [9.61, 5.3, 5.5], [3.05, 0.46, 2.03], [7.14, 3.94, 7.33], [6.97, 6.83, 6.55], [1.55, 3.83, 3.01], [0.72, 7.02, 4.4], [7.03, 4.95, 4.74], [9.59, 7.13, 1.06], [1.92, 1.79, 10.72], [6.01, 5.25, 2.24], [7.43, 3.18, 2.01], [8.69, 8.55, 3.46], [8.62, 1.41, 5.99], [0.18, 9.67, 4.34], [6.95, 0.26, 10.08], [6.76, 8.29, 8.53], [9.2, 5.86, 8.12], [3.17, 7.47, 9.0], [8.76, 0.62, 3.33], [0.17, 10.29, 10.11], [0.48, 1.32, 2.49], [2.17, 4.43, 7.88], [3.89, 3.66, 9.87], [7.07, 7.1, 0.9], [1.8, 4.6, 0.22], [3.93, 6.18, 0.58], [9.29, 8.05, 5.96], [8.29, 10.2, 7.9], [2.62, 9.7, 10.71], [6.94, 3.14, 9.79], [8.81, 1.43, 0.53], [9.0, 5.97, 3.2], [3.05, 1.94, 8.22], [5.91, 1.27, 7.54], [2.07, 9.6, 7.56]], "Si": [[9.2, 0.68, 7.31], [3.16, 2.17, 9.84], [3.28, 9.72, 6.46], [8.34, 8.05, 0.55]], "Zr": [[7.99, 6.97, 4.73], [8.61, 7.73, 7.86], [5.4, 3.13, 8.51], [0.26, 5.14, 7.28], [5.45, 1.16, 5.54], [10.41, 0.75, 4.67], [7.08, 9.78, 3.01]]}}, "density": {"method": "The volume that VASP's r²SCAN+rVV10 gave after the learned potential's quench.", "known_error": "It was 4% from the measured density (root mean square) in 45 oxide glasses and dense films.", "g_per_cm3": 7.86}, "thermal_conductivity": {"method": "Calculated by the harmonic theory of Allen and Feldman, in r²SCAN+rVV10 without spin, by our plane-wave PAW DFT code. That relaxed the cell's atoms again at its volume, to 0.003 eV/Å, and found its force constants by perturbation theory, at 500 eV and Γ. They were interpolated to 4×4×4 wavevectors, with the long-ranged forces of the Born charges. A mode's diffusivity sums its couplings to the others by the heat flux, and we gave that sum's delta function a Gaussian's standard deviation of 1.1 meV, which is four spacings of the lower half of the modes. The modes have Bose–Einstein statistics, and the structure is frozen at every temperature. Anharmonicity, the long free paths of sound waves, any electrons' heat and a film's interfaces are left out.", "known_error": "It usually reads low, and it failed its check on films. For about 55 bulk oxide glasses at room temperature, it gave a median 0.8 of the measured value, and 0.65 to 1.1 for eight in ten. About a quarter of those were measured as diffusivities, which we multiplied by our own heat capacities. For 19 oxide and nitride films the median was 0.8 too, but that range was 0.5 to 1.6, and it predicted the changes between one laboratory's films no better than assuming none. In–Zn and In–Ga–Zn oxides read 0.45 to 0.75, and no oxide of Hf or Zr could be checked. Other temperatures are nearly unchecked, and the cold values can be much lower still, as Si₃N₄'s was at 100 K.", "cautions": ["Some of these results are doubtful; see the notes after them."], "at_300_k_w_per_m_k": 0.833, "along_x_y_and_z_at_300_k_w_per_m_k": [0.822, 0.815, 0.863], "by_temperature_w_per_m_k": {"100 K": 0.404, "150 K": 0.563, "200 K": 0.683, "250 K": 0.771, "300 K": 0.833, "400 K": 0.912, "500 K": 0.956, "600 K": 0.983}, "notes_on_the_results": {"cautions": ["In this cell, some interpolated modes away from Γ are imaginary, and are left out."]}}, "dielectric_response": {"method": "Perturbation theory in r²SCAN+rVV10 by our DFT code, on a shifted 2×2×2 mesh, with the ions' part from the harmonic modes at Γ. One soft mode can dominate that part in a cell.", "known_error": "These weren't themselves checked against measurements. In 356 oxide cells both constants were a median 2% above those of a method in VASP, whose static constant erred by about 25% against measured oxides. That one was 1.6 to 1.8 times too high for five of nine films with much La or Zr, and only 0.4 to 0.6 of the four highest measured constants, those of Nb₂O₅, SrTa₂O₆, LaLuO₃ and a bismuth borate.", "electronic_dielectric_constant": 4.23, "static_dielectric_constant": 19.5, "mean_born_charges_e": {"Hf": 5.01, "O": -2.42, "Si": 3.42, "Zr": 5.06}}, "run_times": ["r²SCAN+rVV10 relaxation, perturbation theory with a field and Allen–Feldman sums in our DFT code (102 atoms): 884 s on 16 vCPUs (AMD EPYC)."]}